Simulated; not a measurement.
{"formula": "Si2ON2", "space_group": "Cmc2_1", "property": "point defect", "of": {"defect": "Cl on O's site"}, "method": {"name": "r²SCAN supercell at one k-point, searched from several starting structures in PBEsol, relaxed in VASP, given its energies by single points in our DFT code, corrected for its size, and set against HSE06's band edges, with VASP's changes of energy in a larger supercell of 160 atoms", "program": "VASP 6.6.1 for the supercells' structures, with our DFT code for their energies, our DFT code for the band edges and the permittivity, and pydefect 0.10.1 for the correction", "known_error": "Twenty donors' levels were 0.15 eV from measured ones on average, but the seven deeper than 0.1 eV were 0.4 off and the worst 1.4; formation energies were 0.5 eV off for Schottky and Frenkel pairs, nearly all in halides, and a like calculation of neutral oxygen vacancies was 0.8 eV off; those tests had no larger supercell. All those tests but the oxygen vacancies' had VASP's energies for the supercells, and not our DFT code's. The cells weren't relaxed again in our DFT code, which would usually change the energies only slightly."}, "notes": ["Charges from +1 to −3 were calculated, in a supercell of 80 atoms whose images lie 10.5 Å apart. There, at one mean-value k-point, away from Γ, VASP relaxed 18 defect structures with PBEsol, and then, with r²SCAN, the best at each charge that the defect held. A relaxation stops, often at its first step in the second functional, once it is predicted to gain under 4 meV more in the first or 8 meV in the second, and that gain is counted. One that runs out of steps may have up to 50 meV left. The size correction (after Kumagai and Oba) uses a static permittivity of 5.3 to 6.4 by axis.", "A charge more negative than −1 would be unusual for this defect, and isn't counted. Its last electrons may be trapped on the host's atoms beside it. Whether a charge more negative than −1 is stable isn't known, since that turns on an energy that this method can't give.", "The remaining notes are on the crystal's structure and ground state.", "The gap in r²SCAN is typically 20 to 30% too narrow, by our tests."], "caution": "Some of these results are doubtful; see the notes after them.", "structure": {"cell": {"a": 8.885, "b": 5.501, "c": 4.856}, "sites": [["Si", "8b", 0.1768, 0.1506, 0], ["O", "4a", 0, 0.2108, 0.0513], ["N", "8b", 0.2183, 0.1241, 0.6552]], "relaxed_in": "r²SCAN", "starting_structure": "a measured one from the Crystallography Open Database"}, "values": {"host_band_gap_eV": 6.61, "stable_charges": [1, -1], "further_charges_may_be_stable": true, "transition_levels": [{"charges": "+1/-1", "above_valence_band_eV": 4.08, "below_conduction_band_eV": 2.53}], "formation_energy_with_fermi_level_at_valence_band_top_eV": {"+1": -1.2, "0": 3.75, "-1": 6.95}, "formation_energy_with_fermi_level_in_mid_gap_eV": 2.1, "growth_for_these_energies": {"favours_the_defect": "most", "chemical_potentials_from_elements_at_0_K_eV": {"Cl": -1.86, "O": -4.66}, "in_equilibrium_with": ["elemental Si", "solid Si₃N₄ from the Materials Project", "solid SiNCl from Alexandria"]}}, "ground_state": {"method": "r²SCAN", "program": "our DFT code", "energy_above_hull_meV_per_atom": 0, "magnetic_order": "none"}, "notes_on_the_results": {"notes": ["Aligned by the mean electrostatic potential, HSE06's valence-band top lies 0.71 eV below r²SCAN's, and its conduction-band bottom 0.27 eV above r²SCAN's, whose gap is 5.63 eV with the supercell's settings. Unless it is said below, a deep level stays put while those edges move, so its depth changes by that edge's shift.", "The formation energies and levels are from single points in our DFT code with r²SCAN, at the same k-point, on the structures that VASP relaxed: the perfect cell's and the defect's at charges of +1, 0, −1, −2 and −3. The elements' energies are our DFT code's too, as the chemical potentials are. The structures, the spins, the orbitals that decide which states count, the changes in the larger supercell and the relaxation that follows a capture are VASP's. So are r²SCAN's own gap and band edges above.", "With r²SCAN, VASP also relaxed the states that are stable or nearly so in a larger supercell, of 160 atoms whose images lie 13.2 Å apart, and corrected them likewise. That changed their energies by 0.00 eV at +1, 0.00 eV at 0, 0.00 eV at −1 and +0.03 eV at −2. The results include those changes, while the structures, the relaxation that follows a capture and any other state's energy are the first cell's. Counting from the valence-band top, the first cell alone gave (+1/−1) at 4.08 eV; (−1/−2) at 6.30 eV. Not all of that is settled.", "The level (+1/−1) takes more than one electron at once (negative U), and there the charge 0 lies 0.87 eV higher.", "At a charge of +1, it has 2 Si at 2.16 Å, where O had 2 Si at 1.62 Å, and lies 0.6 Å off the site. At a charge of −1, it has 4 Si at 2.44 to 2.94 Å, 1 O at 2.64 Å and 4 N at 2.81 to 2.92 Å, where O had 2 Si at 1.62 Å and 2 N at 2.71 Å, and lies 1.9 Å off the site. At a charge of −2, with one unpaired electron and 48% of the atoms' spin on two Si, it has 3 Si at 2.39 to 2.90 Å, 1 O at 2.65 Å and 3 N at 2.84 to 2.90 Å, where O had 2 Si at 1.62 Å and 2 N at 2.71 Å, and lies 1.9 Å off the site.", "The following capture's numbers are only for information, and aren't settled, since the energy of one of its two charges isn't. At a charge of −2 the defect can capture a hole from the valence-band top, which frees 6.33 eV. The atoms then move, by 2.0 amu^½ Å in mass-weighted distance, and give 1.02 eV to phonons, so the emission peaks at 5.31 eV. Of that relaxation, 0.27 eV is the correction for the cell's size, mostly for the ions' polarisation beyond it. The motion and its forces are only those within the cell. By the forces that set off that motion, the phonons' mean energy is 81 meV, and so the Huang–Rhys factor is 12. That makes the band 0.68 eV wide at half its height in the cold, and 0.71 eV at 300 K. The two states' parabolas cross 6.9 eV up, which is the classical barrier to capture without light. Any error in HSE06's gap passes into these energies.", "These numbers aren't settled, and are only for information. With the Fermi level at the valence-band top, the formation energy came out at 13.28 eV at a charge of −2 and 20.24 eV at −3. Counted from the valence-band top, the runs put the level (−1/−2) at 6.33 eV.", "Cl₂, N₂ and O₂ are taken as no richer than at 1000 K and 1 bar, and all else is at 0 K. With the Fermi level less than 1.20 eV above the valence-band top its energy is below zero, so it would form until it had pushed the Fermi level back. The supercell's shape and volume were held, and the strain around this Cl reaches its images, so the formation energies may be too high or too low.", "Only the nearest neighbours are listed, so longer bonds may be left out. HSE06 often makes so wide a gap too narrow, by a few tenths of an eV or, in the widest, by over 2 eV, so levels may lie further from one edge or both than is given, and one just inside the true gap may be missed. The edges' error also passes into the formation energies of charged states, and of those with a shallow or localised carrier.", "The functionals r²SCAN and HSE06 agree that this defect can turn positive (a donor level) or negative (an acceptor level), and that it is stable at a charge of +1 and −1. A level counts here however deep it is, and needn't dope the crystal. Further charges may be stable in each. The one level that can be compared is (+1/−1): r²SCAN and HSE06 put it 62% and 61% of the way up their gaps, and differ by 1% of the gap. These results aren't independent: the hybrid starts from r²SCAN's structures and spins and tries no other charge, and r²SCAN takes HSE06's band edges. The defect wasn't calculated in DD-RSH-CAM. The programs differ too, since r²SCAN's energies are our DFT code's and a hybrid's are VASP's, which can account for part of any disagreement. In r²SCAN, the two programs put this defect's levels up to 0.02 eV apart, or 0.3% of the gap."]}, "run_times": {"this_property": ["Our DFT code, r²SCAN single point, 7 runs: from 4 s (10 atoms, 72 k-points) to 65 s (80 atoms, 1 k-point, spin-polarised) on 4 vCPUs, summing to 4.2 min.", "Our DFT code, HSE06 single point with band energies (10 atoms, 60 k-points, bands at 2 k-points): 28 s on 16 vCPUs (AMD EPYC).", "Our DFT code, r²SCAN single point with band energies (10 atoms, 180 k-points, bands at 4 k-points): 5 s on 4 vCPUs (AMD EPYC).", "Our DFT code, r²SCAN DFPT Γ-point phonons, permittivity and Born charges with their ground state (10 atoms, 72 k-points, further k-points of its own for the field's response): 14 s on 16 vCPUs (AMD EPYC).", "pydefect, finite-size charge corrections, 24 runs: 2 to 4 s each on 4 vCPUs (AMD EPYC), summing to 63 s.", "Its runs, timed or not, include those on the perfect crystal, and any on an element, but not those behind its hull of competing phases."]}}